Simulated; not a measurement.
{"formula": "Ba10Bi7Sb3O30", "space_group": "P-1", "property": "point defect", "of": {"defect": "C on O's site", "site": ["O", "2i", 0.3711, 0.5729, 0.1238]}, "method": {"name": "r²SCAN supercell at one k-point, searched from several starting structures in PBEsol, corrected for its size, and set against HSE06's band edges", "program": "VASP 6.6.1, with our DFT code for the band edges and the permittivity, and pydefect 0.10.1 for the correction", "known_error": "Twenty-four acceptors' levels were 0.26 eV from measured ones on average, and mostly too deep; formation energies were 0.5 eV off for Schottky and Frenkel pairs, nearly all in halides, and a like calculation of neutral oxygen vacancies was 0.8 eV off."}, "notes": ["Charges from +4 to −2 were calculated, in a supercell of 100 atoms whose images lie 10.5 Å apart. There, at one mean-value k-point, away from Γ, VASP relaxed 27 defect structures with PBEsol, and then, with r²SCAN, the best at each charge that the defect held. A relaxation stops, often at its first step in the second functional, once it is predicted to gain under 4 meV more in the first or 8 meV in the second, and that gain is counted. One that runs out of steps may have up to 50 meV left. The size correction (after Kumagai and Oba) uses a static permittivity of 29 to 35 by axis. Of three sites it is on the one that is lowest at a charge of −2, by 0.50 and 0.59 eV in PBEsol. Its other charges were started only there, and on another site its levels may differ. Of the 15 sites that O has, only three were calculated.", "The band edges are HSE06's, by our DFT code, 1.5 eV apart. Aligned by the mean electrostatic potential, HSE06's valence-band top lies 0.37 eV below r²SCAN's, and its conduction-band bottom 0.11 eV above r²SCAN's, whose gap is 0.97 eV with the supercell's settings. These values leave out spin–orbit coupling, which narrows the ground state's gap by 0.10 eV. Unless it is said below, a deep level stays put while those edges move, so its depth changes by that edge's shift.", "Only the nearest neighbours are listed, so longer bonds may be left out."], "caution": "Some of these results are doubtful; see the notes after them.", "structure": {"cell": {"a": 6.1, "b": 10.535, "c": 13.719, "alpha": 74.85, "beta": 76.59, "gamma": 73.22}, "sites": [["Ba", "2i", 0.0001, 0.25, 0.7437], ["Ba", "2i", 0.204, 0.1497, 0.4513], ["Ba", "2i", 0.2004, 0.6545, 0.945], ["Ba", "2i", 0.3946, 0.0508, 0.1533], ["Ba", "2i", 0.4054, 0.553, 0.6477], ["Bi", "1a", 0, 0, 0], ["Bi", "2i", 0.1951, 0.3995, 0.2023], ["Bi", "2i", 0.3973, 0.8006, 0.4022], ["Bi", "2i", 0.399, 0.3007, 0.8996], ["Sb", "1g", 0, 0.5, 0.5], ["Sb", "2i", 0.1989, 0.9017, 0.6993], ["O", "2i", -0.0101, 0.7774, 0.7216], ["O", "2i", 0.0548, 0.9415, 0.352], ["O", "2i", 0.0799, 0.9306, 0.8433], ["O", "2i", 0.118, 0.4745, 0.3561], ["O", "2i", 0.1486, 0.4739, 0.8412], ["O", "2i", 0.1622, 0.1796, 0.9225], ["O", "2i", 0.1994, 0.6306, 0.4775], ["O", "2i", 0.2741, 0.3312, 0.0514], ["O", "2i", 0.2601, 0.3455, 0.548], ["O", "2i", 0.3183, 0.8732, 0.5558], ["O", "2i", 0.3493, 0.8711, 0.043], ["O", "2i", 0.3711, 0.5729, 0.1238], ["O", "2i", 0.4032, 0.03, 0.6754], ["O", "2i", 0.4523, 0.7458, 0.7496], ["O", "2i", 0.4759, 0.7319, 0.2515]], "relaxed_in": "r²SCAN", "starting_structure": "a guess, made by putting other elements into another crystal's structure, and relaxing or resizing it with learned potentials"}, "values": {"stable_charges": null, "transition_levels": null, "formation_energy_with_fermi_level_at_valence_band_top_eV": null, "formation_energy_with_fermi_level_in_mid_gap_eV": null}, "ground_state": {"method": "r²SCAN", "program": "our DFT code", "energy_above_hull_meV_per_atom": 2, "magnetic_order": "none"}, "notes_on_the_results": {"notes": ["The defect's levels aren't settled, since at a charge of 0 a run didn't finish or didn't settle.", "The study goes on without counting those runs of the defect, so none of the numbers below is settled. As the Fermi level rises through the gap, the defect's charge goes from +2 to 0, then −2. (+2/0) isn't settled: at a charge of +1, not every starting structure settled in the search for a distortion that traps its electron. Whatever that state's energy, the charges +2 and 0 cross 0.96 eV above the valence-band top and 0.49 eV below the conduction-band bottom. The charge of 0 may not be stable at all, since the state at a charge of +1 may lie lower. (0/−2) lies 1.09 eV above the valence-band top and 0.36 eV below the conduction-band bottom. It takes more than one electron at once (negative U), and there the charge −1 lies 0.14 eV higher.", "At a charge of −2, it has 1 O at 1.19 Å, where O had 2 Bi at 2.12 to 2.28 Å (of which 2 Bi are now 2.49 to 2.54 Å away), and lies 0.7 Å off the site, and one O atom has moved 1.7 Å towards the defect's site. At a charge of 0, it has 1 O at 1.17 Å, where O had 2 Bi at 2.12 to 2.28 Å (of which 2 Bi are now 2.50 to 2.53 Å away), and lies 0.7 Å off the site, and one O atom has moved 1.8 Å towards the defect's site. At a charge of +2, it has 1 O at 1.18 Å, where O had 2 Bi at 2.12 to 2.28 Å (of which 2 Bi are now 2.51 Å away), and lies 0.6 Å off the site, and one O atom has moved 1.9 Å towards the defect's site.", "Formation energy, not settled: 8.62 eV with the Fermi level in mid-gap (7.17 eV at the valence-band top and 8.36 eV at the conduction-band bottom), under the conditions of growth that favour the defect most, with chemical potentials, counted from the elements at 0 K, of −4.00 eV for C and −1.13 eV for O, in equilibrium with solid BaBiO₃ from the Materials Project, solid Ba₂Bi₂O₅ from the Materials Project, solid BaBi₂O₄ (structure by analogy) and solid BaCO₃ from the Materials Project. These energies put the crystal 2 meV per atom above its competing phases of other formulas, which is within the functional's error, so it is taken as level with them, which narrows the chemical potentials' range or fixes them.", "At a charge of −2 the defect can capture a hole from the valence-band top, which frees 0.95 eV. Its luminescence isn't settled, since with the atoms held the charge of −1 didn't stay on the defect, so these numbers are only for information. The atoms then move, by 3.5 amu^½ Å in mass-weighted distance, and give 0.37 eV to phonons, so the emission peaks at 0.58 eV. Of that relaxation, 0.14 eV is the correction for the cell's size, mostly for the ions' polarisation beyond it. The motion and its forces are only those within the cell. By the forces that set off that motion, the phonons' mean energy is 43 meV, and so the Huang–Rhys factor is 8.7. That makes the band 0.30 eV wide at half its height in the cold, and 0.36 eV at 300 K. The two states' parabolas cross 0.22 eV up, which is the classical barrier to capture without light. Any error in HSE06's gap passes into these energies. This capture is at the level (−1/−2), 0.95 eV above the valence-band top and 0.50 eV below the conduction-band bottom. That isn't among the levels above, since the state at a charge of −1 misses being stable by 0.14 eV where it comes nearest. In that state, with one unpaired electron and 56% of the atoms' spin on five O and one Bi, it has 1 O at 1.18 Å, where O had 2 Bi at 2.12 to 2.28 Å (of which 2 Bi are now 2.50 to 2.53 Å away), and lies 0.6 Å off the site, and one O atom has moved 1.8 Å towards the defect's site.", "At a charge of 0 at least one starting structure didn't settle, or rearranged the whole cell, and is left out. Not every starting structure settled in the search for a distortion that traps an electron at a charge of +2, so a lower state at a charge of +1 may have been missed.", "These further numbers aren't settled. A state at a charge of +3 isn't counted, since a carrier is too loosely held for this method to be trusted on its energy. A state at a charge of +1 isn't counted, since a carrier might trap itself more deeply. If they are counted, then by r²SCAN's own states, at +4, +3, +2, +1, 0, −1 and −2, (+3/+2) lies 0.00 eV above the valence-band top, and the metastable (+2/+1) lies 0.39 eV below the conduction-band bottom. A carrier in a wide orbital is counted from its band edge there, and moves with it from r²SCAN to HSE06. The energy of a hole in a wide orbital depends on the cell. At its one k-point, the perfect crystal's highest filled level lies 0.02 eV below the valence-band top. At a charge of +1 the search for a trapped electron found one that is bound by 0.68 eV, but only 22% of it lies on its leading atom. The distortion that traps the electron costs 0.40 eV, so that its light would peak at 0.38 eV.", "The remaining notes are on the crystal's structure and ground state.", "At its size, the gap in r²SCAN is typically 20 to 40% too narrow, by our tests, and can be under half the real one."]}, "run_times": {"this_property": ["Our DFT code, r²SCAN single point (50 atoms, 16 k-points): 26 s on 16 vCPUs (Intel Xeon).", "Our DFT code, HSE06 single point with band energies (50 atoms, 8 k-points, bands at 6 k-points): 12 min on 32 vCPUs (Intel Xeon).", "Our DFT code, r²SCAN single point with band energies (50 atoms, 30 k-points, bands at 4 k-points): 21 s on 16 vCPUs (AMD EPYC).", "Our DFT code, r²SCAN DFPT Γ-point phonons, permittivity and Born charges with their ground state (50 atoms, 30 k-points, further k-points of its own for the field's response): 12 min on 16 vCPUs (AMD EPYC).", "pydefect, finite-size charge corrections, 36 runs: 1 to 5 s each on 4 vCPUs, summing to 75 s.", "Its runs, timed or not, include those on the perfect crystal, and any on an element, but not those behind its hull of competing phases."]}}